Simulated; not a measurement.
{"formula": "CdGaON", "space_group": "Pca2_1", "property": "elastic stiffness", "method": {"name": "r²SCAN, from the stresses under strains of about 1% with the atoms relaxed, at 0 K", "program": "dft", "known_error": "In our tests of r²SCAN on semiconductors and insulators without moments, the bulk modulus was typically 6% from the measured one (167 crystals), and the shear modulus 4%, mostly too high (57)."}, "notes": ["The constants are the independent ones, in Voigt's notation, with x along a and y in the plane of a and b.", "The first three moduli are a polycrystal's, as Hill's means of Reuss's and Voigt's bounds, and they give the sound speeds and the Debye temperature. The hydrostatic bulk modulus is a single crystal's, in the limit of zero pressure. The minimum conductivity is Cahill's estimate of what vibrations alone would carry in the same solid fully disordered, at high temperature, and isn't the crystal's.", "An elastically stable crystal can still have unstable vibrations.", "The remaining notes are on the crystal's structure and ground state.", "The gap of an oxide of Zn, Cd, In or tetravalent Sn in r²SCAN is often half the real one."], "values": {"bulk_modulus_GPa": 148, "shear_modulus_GPa": 53.2, "young_modulus_GPa": 143, "poisson_ratio": 0.34, "elastically_stable": true, "elastic_constants_GPa": {"C11": 227, "C12": 122, "C13": 93.6, "C22": 243, "C23": 103, "C33": 232, "C44": 44.6, "C55": 55.3, "C66": 43.0}, "density_g_per_cm3": 6.56, "hydrostatic_bulk_modulus_GPa": 148, "bulk_modulus_bounds_GPa": [148, 149], "shear_modulus_bounds_GPa": [52.3, 54.1], "universal_anisotropy_index": 0.18, "bulk_over_shear_modulus": 2.79, "young_moduli_along_x_y_z_GPa": [156, 163, 177], "linear_compressibilities_along_x_y_z_per_TPa": [2.37, 1.84, 2.54], "longitudinal_sound_speed_km_per_s": 5.78, "transverse_sound_speed_km_per_s": 2.85, "mean_sound_speed_km_per_s": 3.2, "debye_temperature_K": 400, "minimum_lattice_thermal_conductivity_W_per_m_K": 1.1}, "structure": {"cell": {"a": 5.803, "b": 6.92, "c": 5.347}, "sites": [["Cd", "4a", 0.0711, 0.1448, 0], ["Ga", "4a", 0.0909, 0.6051, 0.0097], ["O", "4a", 0.0479, 0.1516, 0.4268], ["N", "4a", 0.1042, 0.5937, 0.3694]], "relaxed_in": "r²SCAN", "starting_structure": "a calculated one from the Open Quantum Materials Database"}, "ground_state": {"method": "r²SCAN", "program": "dft", "energy_above_hull_meV_per_atom": 51, "magnetic_order": "none"}, "run_times": {"this_property": ["r²SCAN relaxation in a fixed cell for the elastic constants, 7 runs (16 atoms, 240 k-points): from 22 s (2 steps) to 53 s (5 steps) on 16 vCPUs (AMD EPYC), summing to 4.8 min."]}}